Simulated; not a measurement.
{"formula": "MgGaAlSe4", "space_group": "I-4", "property": "effective masses", "method": {"name": "r²SCAN+rVV10 without spin–orbit coupling or phonons, as the bare bands' conductivity masses, averaged over each edge's carriers at 300 K", "program": "The DFT code and BoltzTraP2 26.3.1", "known_error": "In our tests against HSE06 with spin–orbit coupling, r²SCAN's mean masses were 8% off for the electrons of 12 semiconductors and 13% off for the holes of nine, which were mostly too light."}, "notes": ["A carrier's mass is the harmonic mean over directions.", "The distance to the next band is the least at one k-point, among the states within 0.1 eV of the edge.", "Coordinates of k are in the reciprocal axes of the conventional cell.", "The remaining notes are on the crystal's structure and ground state.", "The gap in r²SCAN+rVV10 is typically 20 to 30% too narrow, by our tests."], "values": {"electron_mass_mₑ": 0.26, "electron_masses_by_direction_mₑ": {"in the ab plane": 0.22, "along c": 0.36}, "electron_density_of_states_mass_mₑ": 0.25, "effective_density_of_conduction_states_at_300_K_per_cm3": 3.2e+18, "conduction_bottom_at": "Γ", "distance_to_the_next_conduction_band_eV": 0.54, "hole_mass_mₑ": 1.6, "hole_masses_by_direction_mₑ": {"in the ab plane": 1.8, "along c": 1.3}, "hole_density_of_states_mass_mₑ": 8.3, "effective_density_of_valence_states_at_300_K_per_cm3": 6e+20, "valence_top_at": "near k = (0.19, 0.01, 0.34)", "distance_to_the_next_valence_band_eV": 0.0}, "structure": {"cell": {"a": 5.729, "c": 10.701}, "sites": [["Mg", "2a", 0, 0, 0], ["Ga", "2b", 0, 0, 0.5], ["Al", "2c", 0, 0.5, 0.25], ["Se", "8g", 0.2335, 0.2419, 0.636]], "relaxed_in": "r²SCAN+rVV10", "starting_structure": "a calculated one, made by putting other elements into a structure from the Materials Project or the Crystallography Open Database and relaxing it with the learned potential PET-OMat"}, "ground_state": {"method": "r²SCAN+rVV10", "program": "dft", "energy_above_hull_meV_per_atom": 1, "magnetic_order": "none"}, "notes_on_the_results": {"notes": ["The valence band comes within 0.02 eV of its top at Γ too."]}, "run_times": {"this_property": ["r²SCAN+rVV10 single point with band energies, 2 runs (7 atoms, 4×4×4 k-mesh): 7 s (bands at 1 k-point) and 15 s (bands at 48 k-points) on 4 vCPUs (AMD EPYC).", "r²SCAN+rVV10 single point with band energies, 5 runs (7 atoms, 4×4×4 k-mesh): from 11 s (bands at 320 k-points) to 18 s (bands at 283 k-points) on 16 vCPUs (AMD EPYC), summing to 71 s.", "BoltzTraP2, band interpolation and Boltzmann transport (7 atoms, 4 bands, 825 irreducible k-points): 35 s on 4 vCPUs (AMD EPYC).", "Together these used 23 vCPU-minutes."]}}